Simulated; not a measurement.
{"formula": "La4O2Se3", "space_group": "C2/m", "property": "Bader charges", "method": {"name": "r²SCAN, with Bader's analysis of the density", "program": "our DFT code", "known_error": "In our tests on over 100 crystals, our DFT code's and VASP's mean charges of an element differed by 0.01 e in the median, and by about 0.3 e at most, in perchlorates, where our DFT code's match a calculation with all the electrons."}, "notes": ["Sites are numbered by element in the order of the structure's list, and are given only where an element's atoms differ by 0.05 e or more.", "A Bader charge is not an oxidation state: in a salt it's usually smaller, and in an alloy it also counts how the atoms share the space.", "Our own script averages the atoms' charges, and gives any maximum of the density on a bond between two like atoms of a non-metal or metalloid to those atoms.", "Electrons between the atoms, as in an electride, count as an atom's unless the density has a maximum there."], "values": {"mean_charges_e": {"La": 1.76, "O": -1.37, "Se": -1.43}, "charges_of_unlike_sites_e": {"La1": 1.95, "La2": 1.57}, "mean_basin_volumes_Å3": {"La": 22.0, "O": 14.2, "Se": 33.2}}, "structure": {"cell": {"a": 13.44, "b": 4.111, "c": 9.272, "beta": 122.49}, "sites": [["La", "4i", 0.107, 0, 0.3967], ["La", "4i", 0.3152, 0, 0.8914], ["O", "4i", 0.3101, 0, 0.6294], ["Se", "2a", 0, 0, 0], ["Se", "4i", 0.3855, 0, 0.2806]], "relaxed_in": "r²SCAN", "starting_structure": "a calculated one from the Alexandria database"}, "ground_state": {"method": "r²SCAN", "program": "our DFT code", "energy_above_hull_meV_per_atom": 85, "magnetic_order": "none"}, "run_times": {"this_property": ["Our DFT code, r²SCAN single point with Bader charges (9 atoms, 432 k-points): 20 s on 16 vCPUs (Intel Xeon)."]}}